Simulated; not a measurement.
{"formula": "GaPSe4", "space_group": "P2_1/c", "property": "electronic permittivity and Born charges", "method": {"name": "HSE06 perturbation theory, with the ions held, on the structure from r²SCAN+rVV10", "program": "dft", "known_error": "In our tests of HSE06 on 19 crystals without moments, the electronic permittivity was typically 2% from the measured one, and at worst 35% too low."}, "notes": ["The indices and the reflectance, at normal incidence, hold well below the gap and above the vibrations, and the polarisability is by Clausius and Mossotti's relation. A single permittivity is a mean over directions, and the single index and the reflectance follow from the mean electronic permittivity. The principal indices are listed lowest first, and the birefringence is their spread.", "Tensors have x along a and y in the plane of a and b, and a Born tensor is that of the atom at its site's listed position, with a row for each direction of the field. An element's sites are numbered in the structure's order.", "The structure's stability wasn't tested in HSE06.", "The remaining notes are on the crystal's structure and ground state.", "The gap in r²SCAN+rVV10 is typically 20 to 30% too narrow, by our tests."], "caution": "Some of these results are doubtful; see the notes after them.", "structure": {"cell": {"a": 8.128, "b": 8.202, "c": 12.417, "beta": 129.97}, "sites": [["Ga", "4e", 0.1252, 0.0335, 0.3793], ["P", "4e", 0.1438, 0.2438, 0.644], ["Se", "4e", 0.2126, 0.7317, 0.9899], ["Se", "4e", 0.2516, 0.2232, 0.0197], ["Se", "4e", 0.2572, 0.0184, 0.7731], ["Se", "4e", 0.2896, 0.0307, 0.2727]], "relaxed_in": "r²SCAN+rVV10", "starting_structure": "a guess, made by putting other elements into another crystal's structure, and relaxing or resizing it with learned potentials"}, "values": {"electronic_permittivity": 5.8, "refractive_index": 2.41, "principal_refractive_indices": [2.302, 2.386, 2.529], "birefringence": 0.227, "reflectance_below_the_gap": 0.171, "electronic_polarisability_Å3_per_formula_unit": 23.3, "electronic_permittivity_tensor": [[5.98, 0, -0.53], [0, 5.69, 0], [-0.53, 0, 5.71]], "born_charges_e": [{"site": "Ga", "mean": 2.25, "tensor": [[2.28, -0.08, -0.57], [1.18, 2.44, -0.06], [-0.47, 0.87, 2.02]]}, {"site": "P", "mean": 2.01, "tensor": [[2.06, 0.52, -0.65], [0.36, 2.28, 0.58], [-0.72, 0.6, 1.69]]}, {"site": "Se1", "mean": -0.92, "tensor": [[-1.0, 0.03, 0.16], [0.31, -1.36, -0.06], [0.28, -0.1, -0.4]]}, {"site": "Se2", "mean": -1.13, "tensor": [[-1.32, -0.37, 0.57], [-0.13, -1.11, 0.5], [0.43, 0.79, -0.95]]}, {"site": "Se3", "mean": -0.97, "tensor": [[-0.85, -0.33, 0.08], [-0.42, -1.07, -0.15], [-0.09, -0.2, -0.98]]}, {"site": "Se4", "mean": -1.24, "tensor": [[-1.17, -0.19, 0.4], [-0.35, -1.18, 0.5], [0.57, 0.41, -1.38]]}]}, "ground_state": {"method": "r²SCAN+rVV10", "program": "dft", "energy_above_hull_meV_per_atom": 0, "magnetic_order": "none"}, "notes_on_the_results": {"notes": ["Those differ slightly, which adds to the error of any difference between the runs, and can by itself fail a check.", "The field's first k-mesh was too coarse, so HSE06's response is from a finer one.", "Light that passes straight through the layers has indices of 2.386 and 2.517, which differ by 0.131."]}, "run_times": {"this_property": ["HSE06 single point (24 atoms, 8 k-points): 42 s on 16 vCPUs (Intel Xeon).", "HSE06 DFPT permittivity and Born charges with their ground state (24 atoms, 8 k-points): 33 min on 32 vCPUs (Intel Xeon).", "r²SCAN DFPT permittivity and Born charges with their ground state (24 atoms, 8 k-points): 4.2 min on 16 vCPUs (Intel Xeon).", "r²SCAN DFPT permittivity and Born charges with their ground state (24 atoms, 36 k-points, further k-points of its own for the field's response): 60 s on 16 vCPUs (AMD EPYC).", "HSE06 DFPT permittivity and Born charges with their ground state (24 atoms, 36 k-points, further k-points of its own for the field's response): 14 min on 32 vCPUs (Intel Xeon).", "Together these used 27 vCPU-hours."]}}